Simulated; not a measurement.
{"defect": "a dangling bond on Si, backed by three Si (a model of the Pb1 centre)", "passivant": "CH₃", "place": "1.1 Å into the Si from interface 2, Si(001) under Si₄O₅N₂", "stack": "Si₄O₅N₂ on Si(001)", "series": ["one dangling bond's passivants (at H122, a dangling bond on Si, backed by three Si (a model of the Pb1 centre)) in a stack of Si₄O₅N₂ on Si(001), by the passivant", "CH₃ on the dangling bonds in a stack of Si₄O₅N₂ on Si(001)"], "model": "The clean cell has 236 atoms and is 11.5 × 11.5 Å in the plane. It repeats 18 Å of Si and 11 Å of amorphous Si₄O₅N₂, with no vacuum. In the plane the Si has r²SCAN's lattice constant (a = 5.444 Å). The film is one small, fully bonded network of about 2.4 g/cm³, which stands in for the glass. The channel's atoms with one, two and three bonds to O or N number 4, 4 and 1 at interface 1, and 4, 5 and 3 at interface 2. The cell is one of 48 networks that were annealed by switching bonds under a model of springs, with six H atoms on chosen sorts of site. The learned potential PET-MAD relaxed the lowest, and r²SCAN chose among eight for a low energy, a clean gap, a small field in the channel and a usual density. The cell was aged until 47 anneals and pushes with PET-MAD proposed nothing that r²SCAN put 0.01 eV lower. r²SCAN then relaxed its atoms and its period. A real interface has many local structures, and this is only one.", "method": "Plane-wave PAW DFT in our DFT code, with waves that fade out about a cutoff of 510 eV and end at 561, the one k-point (¼, ¼, ¼) and 0.01 eV of Gaussian smearing. The meta-GGA r²SCAN and the screened hybrid HSE06 each relaxed all the atoms, at a fixed lattice. The learned potential PET-MAD, which knows no charge, relaxed 11 starts of the bare defect and 70 with the passivant, and proposed their forms. Rough neutral single points, and then the relaxed states' orbitals, suggested which charges could be stable with the Fermi level between about -1.6 and 2.7 eV on HSE06's scale below. No charge past ±4 was tried, nor past ±2 in a cell that differs from the clean one only by an O atom or an added H. r²SCAN relaxed the likeliest forms, and any that were built by rule, with the charge +1, 0 or −1 when bare and +2, +1 or 0 with the passivant. In each charge that the passivated one held, it also relaxed any new form among the lowest two that another learned potential found from those forms and 32 or more distortions. For the passivated defect that search had two rounds, whose starts and forms are counted together, repeats included. The second had more and other distortions, and handed up to twice as many forms to r²SCAN. HSE06 relaxed the lowest of them, and further starts. Each charge's lowest state was then solved again with a free spin and a search for lower electronic states. A charge counts only if it stays at the defect, and its periodic images are removed by this study's own solution of Komsa and Pasquarello's model for layered dielectrics. The single points are only of the charges that HSE06 holds. So small a cell can't show a shallow level. A layer's band edges are calculated apart, in the same functional on a k-mesh, and lined up by the potential at its inner atoms. They are the bulk material's, and lack a thin layer's confinement, though a monolayer's are those of the lone sheet. A crystal's have r²SCAN's shift from spin–orbit coupling, which nothing else has, and a glass's lie in the tails of its bands. No energy has vibrations or temperature.", "known_errors": "Against 10 measured activation energies of H₂'s reaction with dangling bonds and of the H's loss, with zero-point terms, HSE06 was 0.35 eV off on average (16% of their size). That missed our marks, but beat predicting no change between like cases. The others' mean misses were: HISS 0.36 eV (17%), r²SCAN 0.39 eV (18%). At the Si and Ge of a channel, its barriers counted from H₂ in the gas were on average 0.33 eV too low (21%), and its energies to free an H atom 0.48 eV too high (18%). Some of the measured barriers count from H₂ dissolved in the oxide, which could move that first error by 0.1 eV (6%) either way. Those are all in Si, SiGe, SiC or SiO₂, and no other material's, passivant's or step's energy was checked. r²SCAN's anharmonic X–H stretches were on average 2.6% from 12 measured ones, some of them on free surfaces. That failed our check, as it did no better between like cases than predicting no change. Against 10 measured levels of dangling bonds at Si and SiC under SiO₂, HSE06 was 0.58 eV off on average (28% of the gap). That failed our check, as it did no better between like cases than predicting no change. On Si its +1/0 levels were on average 0.31 eV too low (28%), and its 0/−1 levels 0.13 eV too high (12%). On SiC those of a C adatom over a second-layer C, which may not be the measured centre, were 2.01 eV too high (62%). Against 46 measured levels of main-group defects in bulk crystals, placed in the middle of such stacks' channels, HSE06 gave a value for 43, and was 0.13 eV off on average (7% of the gap). That missed our marks, but beat predicting no change between like cases. Against 24 measured levels of transition metals placed likewise, HSE06 was 0.18 eV off on average (13% of the gap). That passed our check. Against 9 measured levels in insulators, which are less surely assigned, HSE06 gave a value for 7, and was 0.54 eV off on average (8% of the insulator's calculated gap), mostly too low. That missed our marks, but beat predicting no change between like cases. Against 36 measured valence offsets at insulators, HSE06 was 0.73 eV off on average (36% of their size), mostly too low. That missed our marks, but beat predicting no change between like cases. HSE06's isotropic hyperfine couplings were a median of 22% from 9 measured ones. That missed our marks, but beat predicting no change between like cases. A 4×4 k-mesh moved r²SCAN's formation energies of seven defects by up to 0.03 eV (about 1%) in a stack on Si that is 12 Å wide, and a Si vacancy's by 0.18 eV (about 5%) in one of 11 Å. The search for forms had one round unless the method says two, and it can miss a lower one, above all in a glass. After one round, a harder search put some charge over 0.1 eV lower in r²SCAN in 18 of 70 random defects, by 0.55 eV on average (19% of those formation energies) and up to 1.3. After two, a third round did so in 8 of 50 others, by 0.47 eV on average (23% of those formation energies) and up to 1.0. A state with fewer than two unpaired electrons had our DFT code's light search for lower electronic states, and its standard one lowered none of 180 such states. In 139 defects, VASP's r²SCAN levels on the same structures differed by 0.02 eV on average (0.8% of the first layer's HSE06 gap). In 73 cases drawn at random, a wider search from another seed found a passivated form over 0.1 eV lower in r²SCAN for 21, by up to 3.44 eV (74% of its binding energy). In 69 cases, VASP's r²SCAN binding energy on the same structures differed by 0.03 eV on average (0.5%).", "notes": ["The stack was built round an H atom at this site, so a larger passivant may have less room than one that was there as the insulator grew.", "In each charge the search preferred forms in which the passivant stays as a cap on that atom. One with other bonds can be lower.", "Bare: At a level outside the gap of Si, one of the two charges would in time give its carrier to those bands. It stays at the defect here, since this thin cell's gap is wider or its own atoms hold it.", "With the passivant: Other charges were tried only in r²SCAN, which gave none that HSE06 took up. This cell can't show a shallow level.", "With the passivant: The defect may have further levels in its own layer's wider gap, since a charge whose orbital lies in the bands of Si can't be kept on it here.", "With the passivant: In charge 0 it lies 0.1 Å into the amorphous Si₄O₅N₂ from interface 2, Si(001) under Si₄O₅N₂."], "conventions": "Edges, levels and orbitals count from each functional's own valence edge of Si, where that layer comes nearest to the bare defect. A built-in field makes that edge vary with depth, which moves any energy that changes the charge. A binding energy is what it takes to remove the passivant, and a reaction energy is negative where passivation gives energy off. A solid element has its r²SCAN structure, a dense k-mesh, and no spin unless it's Cr, Mn, Fe, Co or Ni. An energy at an edge or at mid-gap has the Fermi level there in Si, and each defect in its lowest held charge. Atoms keep their numbers in the clean stack, added ones follow those, and z runs across the layers. Each near atom is at its periodic image nearest the defect, so a bond may cross the cell's edge. An IAO charge is an atom's charge in our DFT code's intrinsic atomic orbitals.", "band_edges_eV": {"HSE06": {"Si": {"valence": 0.0, "conduction": 1.13}, "amorphous Si₄O₅N₂": {"valence": -2.21, "conduction": 3.79}}, "HISS": {"Si": {"valence": 0.0, "conduction": 1.41}, "amorphous Si₄O₅N₂": {"valence": -2.54, "conduction": 4.32}}, "TASK": {"Si": {"valence": 0.0, "conduction": 1.0}, "amorphous Si₄O₅N₂": {"valence": -2.13, "conduction": 4.49}}, "r²SCAN": {"Si": {"valence": 0.0, "conduction": 0.76}, "amorphous Si₄O₅N₂": {"valence": -1.8, "conduction": 3.23}}, "G₀W₀ from HSE06, in the bulk crystal, on HSE06's scale, with no like correction to the defect's levels": {"known_error": "G₀W₀'s edges aren't shown to be better than the hybrids'. It has no vertex terms or vibrations, its gap of Si is 1.41 eV, or 26% over the 1.12 measured at room temperature, and a start from r²SCAN made seven crystals' gaps 6 to 15% narrower.", "Si": {"valence": -0.55, "conduction": 0.86}}}, "binding_energy_eV": {"against a free CH₃ radical": {"with both in charge 0": {"HSE06": 1.64, "HISS": 1.7, "r²SCAN": 1.63}, "at the valence edge": {"HSE06": 1.51, "HISS": 1.48, "r²SCAN": 1.63}, "at mid-gap": {"HSE06": 1.64, "HISS": 1.7, "r²SCAN": 1.63}, "at the conduction edge": {"HSE06": 1.64, "HISS": 1.7, "r²SCAN": 1.63}}}, "reaction_energy_at_mid-gap_eV": {"exchanging atoms with graphite and H₂ molecules": {"HSE06": -0.53, "HISS": -0.71, "r²SCAN": -0.52}, "from CH₄, giving off 1/2 H₂": {"HSE06": 0.84, "HISS": 0.75, "r²SCAN": 0.72}}, "effect on the gap of Si": {"bare, it has a deep level in the gap; with the passivant, it is neutral across the gap": ["HSE06", "HISS"], "bare, it is neutral across the gap; with the passivant, it is neutral across the gap": ["r²SCAN"]}, "lowest_held_charges_as_the_Fermi_level_rises_through_that_gap": {"bare": {"HSE06": ["+1", "0"], "HISS": ["+1", "0"], "TASK": ["0", "−1"], "r²SCAN": ["0"]}, "passivated": {"HSE06": ["0"], "HISS": ["0"], "r²SCAN": ["0"]}}, "charge_transition_levels_eV": {"bare": {"+1/0": {"HSE06": 0.13, "HISS": 0.22, "TASK": -0.18, "r²SCAN": -0.15}, "0/−1": {"HSE06": 1.13, "HISS": 1.47, "TASK": 0.98, "r²SCAN": 0.88}}, "passivated": "No deep level was found."}, "agreement_of_the_functionals": {"spread_of_the_binding_energy_at_mid-gap": "0.07 eV, or 4% of HSE06's binding energy", "all_give_the_reaction_with_the_elements_one_sign": true, "all_give_one_effect_on_the_gap": false}, "bare_at_mid-gap_in_HSE06": [{"charge": "0", "net_spin_moment_mu_B": 1, "atoms": [{"atom": "Si2", "bonds_angstrom": {"Si10": 2.317, "Si11": 2.323, "Si3": 2.325}, "bond_angles_degrees": [105.4, 107.0, 115.4], "iao_charge": -0.07, "iao_charge_in_the_clean_stack": 0.04}], "largest_move_of_a_host_atom_angstrom": {"within 5 Å": 0.08, "beyond": 0.15}, "hirshfeld_spins": {"Si2": 0.56}, "hyperfine_couplings_MHz": [{"atom": "Si2", "isotope": "Si-29", "isotropic": -356.7, "principal_values": [-499.3, -286.6, -284.4]}, {"atom": "Si23", "isotope": "Si-29", "isotropic": -32.0, "principal_values": [-38.1, -30.1, -27.7]}, {"atom": "Si22", "isotope": "Si-29", "isotropic": -23.8, "principal_values": [-32.9, -19.4, -19.0]}, {"atom": "Si3", "isotope": "Si-29", "isotropic": -20.6, "principal_values": [-28.6, -17.8, -15.4]}], "localised_orbitals": [{"eV": -0.15, "spin": "up", "filling": 1.0, "share_on_the_near_atoms": 0.67, "largest_shares": {"Si2": 0.33, "Si10": 0.06, "Si11": 0.05}}], "included_correction_for_periodic_images_eV": 0.0}], "passivated_in_HSE06": [{"charge": "0", "net_spin_moment_mu_B": 0, "atoms": [{"atom": "C237", "bonds_angstrom": {"H240": 1.069, "H238": 1.079, "H239": 1.085, "Si2": 1.843}, "bond_angles_degrees": [106.3, 107.2, 108.8, 110.5, 111.2, 112.6], "iao_charge": -0.75}, {"atom": "H238", "bonds_angstrom": {"C237": 1.079}, "iao_charge": 0.18}, {"atom": "H239", "bonds_angstrom": {"C237": 1.085}, "iao_charge": 0.18}, {"atom": "H240", "bonds_angstrom": {"C237": 1.069}, "iao_charge": 0.17}, {"atom": "Si2", "bonds_angstrom": {"C237": 1.843, "Si10": 2.309, "Si3": 2.33, "Si11": 2.344}, "bond_angles_degrees": [92.5, 102.5, 104.1, 111.4, 118.1, 127.1], "iao_charge": 0.21, "iao_charge_in_the_clean_stack": 0.04}], "new_bonds_angstrom": {"Si2–C237": 1.84, "C237–H238": 1.08, "C237–H239": 1.08, "C237–H240": 1.07}, "largest_move_of_a_host_atom_angstrom": {"within 5 Å": 0.26, "beyond": 0.13}, "included_correction_for_periodic_images_eV": 0.0, "near_atoms_angstrom": {"C237": [-0.07, 0.05, -0.12], "H239": [0.6, 0.86, -0.37], "H240": [-0.11, -0.59, -0.97], "H238": [-1.05, 0.47, 0.09], "Si2": [0.63, -0.79, 1.37], "O233": [-2.4, -1.33, 0.19], "Si10": [0.19, 1.02, 2.73], "O214": [-1.95, -0.19, -2.2], "O208": [0.63, -0.97, -2.72], "O195": [1.8, 1.34, -2.18], "Si172": [-2.32, -1.56, -1.42], "Si3": [2.89, -0.93, 0.84], "Si4": [0.17, 2.88, 1.34], "O232": [3.14, -0.09, -0.51], "O219": [-1.29, 2.88, 0.52], "O230": [1.6, 2.81, 0.5], "Si166": [1.03, 0.48, -3.31], "N133": [-1.18, -2.78, -1.81], "Si11": [0.09, -2.93, 2.16], "Si184": [3.27, 1.09, -1.59], "Si159": [0.15, -2.51, -2.89], "Si8": [-3.8, -1.1, 1.07], "Si9": [-2.93, 2.91, 0.64], "O121": [3.44, -2.45, 0.75], "Si16": [-3.65, 1.04, 2.07]}}], "hydrogen's_vibrations_in_r²SCAN": {"charge": "0", "stretches_with_only_that_bond's_atoms_moving_per_cm": [{"bond": "C237–H240", "length_angstrom": 1.068, "with_H": {"harmonic": 3324, "anharmonic_fundamental": 3216}, "with_D": {"harmonic": 2441, "anharmonic_fundamental": 2382}}]}, "charges_tried_and_not_held_with_the_passivant": {"r²SCAN": {"+2": "a hole lay in the stack's own filled states, wholly or in part", "+1": "a hole lay in the stack's own filled states, wholly or in part"}}, "binding_energy_in_a_second_code_eV": {"about": "r²SCAN single points on the same structures, against a free CH₃ radical, with both cells in charge 0 and no correction for their images.", "VASP 6.6.1": 1.63, "our DFT code": 1.63}, "run_times": ["r²SCAN relaxation in our DFT code, 10 runs (235 to 236 atoms): 60 to 140 s each on 16 vCPUs (AMD EPYC).", "search of the defect's forms with the learned potential PET-MAD, 3 runs (235 to 239 atoms): 201 to 419 s each on 16 vCPUs (Intel Xeon).", "r²SCAN single point with a search for lower states in our DFT code, 4 runs (235 to 236 atoms): 84 to 185 s each on 16 vCPUs (AMD EPYC).", "r²SCAN rough single points on the proposed forms in our DFT code, 6 runs (235 to 239 atoms): 29 to 134 s each on 16 vCPUs (AMD EPYC, AMD EPYC 9755, Intel Xeon).", "HSE06 relaxation in our DFT code, 4 runs (235 to 236 atoms): 206 to 580 s each on 16 vCPUs (AMD EPYC).", "HSE06 single point with a search for lower states in our DFT code, 4 runs (235 to 236 atoms): 29 to 35 s each on one H200.", "HISS single point with a search for lower states in our DFT code, 4 runs (235 to 236 atoms): 45 to 52 s each on one H200.", "TASK single point with a search for lower states in our DFT code, 4 runs (235 to 236 atoms): 90 to 151 s each on 16 vCPUs (AMD EPYC).", "r²SCAN relaxation in our DFT code, 11 runs (239 atoms): 11 to 17 s each on one H100.", "relaxations with a learned potential, and not DFT, 2 runs (239 atoms): 5 to 11 s each on one shared H100.", "r²SCAN single point with a search for lower states in our DFT code (239 atoms): 13 s on one H100.", "HSE06 relaxation in our DFT code (239 atoms): 16 s on one H100.", "HSE06 single point with a search for lower states in our DFT code (239 atoms): 32 s on one H100.", "HISS single point with a search for lower states in our DFT code (239 atoms): 51 s on one H100.", "r²SCAN displacements of hydrogen in our DFT code (239 atoms): 339 s on 16 vCPUs (AMD EPYC 9755)."]}